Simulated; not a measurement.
{"property": "adsorption energy", "adsorbate": "OH", "adsorbate_name": "hydroxyl radical", "adsorbate_formula": "HO", "surface": "bare Cu(110)", "series": ["Adsorption of OHx on bare Cu(110), changing the number of H", "Adsorption of the radicals CH3, NH2, OH and F on bare Cu(110), changing the element", "Adsorption of OH on bare Cu, changing the face"], "definition": "The energy of the slab with one adsorbate, less those of the relaxed clean slab and the free adsorbate, so that a negative one means binding. It has no zero-point, thermal or spin–orbit term.", "method": "Plane-wave PAW DFT, with a dipole correction and Gaussian smearing of 0.2 eV, extrapolated to none. r²SCAN+rVV10 relaxed the slabs at a cutoff of 570 eV with a shifted 2×2 mesh, and their energies are single points with a shifted 4×4 mesh. rev-vdW-DF2, vdW-DF2 and RPBE each relaxed the lowest structure and its references again, with no search of its own (so a looser form may be lower in it) and with the slab scaled to its own lattice, at 510 eV (570 for vdW-DF2). The free adsorbate is in a box, at Γ with 0.01 eV of smearing. The DFT code's cutoffs are the middle of a smooth edge, and its single points have its search for lower electronic states. The slab's runs have no spin, and that with the adsorbate was tested for a magnetic state.", "slab": "The slab was cut from the bulk crystal, with 6 atomic layers. The lowest 2 are held at the bulk's places. Its cell has 72 Cu, and one adsorbate on one side, which is 0.93 per nm².", "search": "The learned potential PET-MAD with D3 and another learned potential proposed poses from 208 starts and 24 further moves. DFT took a few steps in 10 trials, and went on to relax 4. The search was for the whole molecule, and didn't look for its reactions, whose products may lie much lower. Starts were put in contact, so a barrier may lie between the gas and a structure here.", "known_errors": "Against 21 measured energies of atoms, CH₃, CO and NO on late transition metals, most at a higher coverage than ours, r²SCAN+rVV10 failed our check. It missed them by 0.55 eV on average (23% of their mean), always binding too strongly, and changes between like cases by 0.14 eV (38%). The other methods' errors in the energies were 20% in rev-vdW-DF2, 8% in vdW-DF2 and 8% in RPBE. For CO and NO alone r²SCAN+rVV10's error was 51%, and it put CO on another site on 4 of 5 metals where it is measured on top. Against the RPA on its own structures, on Cu, Ru, Mo and TiN, r²SCAN+rVV10 bound molecules more strongly by 0.42 eV on average (44%, in 38 cases), and atoms and radicals by 0.45 eV (12%, in 17). rev-vdW-DF2 did so by 21% and 13%. In 70 random cases, two searches that were at least as thorough as this one differed by over 0.05 eV in five (by up to 1.2 eV, or about 50%), and in a sixth only one of them found a minimum with the molecule whole. So a lower structure is missed in a few per cent or more. In 25 cases, 1.3 to 2 times the area moved the energy by 0.02 eV on average (1%), and 0.19 at most. On ten metallic faces two more held layers moved CO's and O's energies by 0.06 eV on average (2%), and by 0.13 at most.", "adsorption_energy_eV": {"r²SCAN+rVV10": -3.47, "rev-vdW-DF2": -3.45, "vdW-DF2": -3.1, "RPBE": -2.99}, "agreement": "The 4 functionals agree on the sign. They span 0.48 eV, or 14% of r²SCAN+rVV10's value.", "in_r²SCAN+rVV10": {"geometry": {"about": "A bond here is a distance within 0.4 Å of the sum of two covalent radii, or 0.3 Å with H.", "binding": "Its O is bonded to 2 Cu of the surface.", "bonds_to_the_surface": {"adsorbate O to surface Cu": {"ang": [1.93, 1.93], "bond_index_ICOBI": [0.26, 0.26]}}, "height_of_its_lowest_O_over_the_outermost_Cu_ang": 1.53, "its_most_changed_bonds_free_and_adsorbed_ang": {"O–H": [[0.973, 0.963]]}, "largest_move_in_the_slab_but_for_H_ang": {"Cu": 0.11}, "shortest_distance_to_its_periodic_images_ang": 9.86}, "parts_of_the_energy_eV": {"straining_the_slab": 0.09, "straining_the_adsorbate": 0.0, "joining_the_two_in_those_shapes": -3.56}, "rVV10's_term_within_the_whole_eV": -0.1, "bader_charges_e": {"net_on_the_adsorbate's_atoms": -0.59, "at_its_closest_bonds_before_and_after": {"adsorbate O": [-0.56, -1.15], "surface Cu": [-0.01, 0.27]}}, "dipole_of_the_free_adsorbate_debye": 1.64, "work_function_clean_and_covered_eV": [4.53, 4.56], "d_band_centre_of_the_clean_site_from_the_fermi_level_eV": {"Cu": -2.43}, "moments_muB": {"free_adsorbate": 1.0, "clean_slab": 0.0, "slab_with_the_adsorbate": 0.0, "of_which_on_the_adsorbate_by_hirshfeld": 0.0}, "vibrations": {"about": "Harmonic and unscaled. The slab is fixed but for atoms bonded to the adsorbate (unless 6.5 or more times as heavy as their partner), so some modes are partly the slab's. The zero-point change is with all of it fixed. The adsorbed list has only modes with over 12% of their kinetic energy on the adsorbate. Modes against the surface are rough, and those under 100 cm⁻¹ aren't listed.", "free_per_cm": [3716], "adsorbed_per_cm": [3787, 668, 559, 473, 360, 164, 133], "change_of_zero_point_energy_on_adsorption_eV": 0.13}, "structure": {"about": "In Å, from the slab's nearest atom, with z along the outward normal.", "cell_ang": [[10.07, 0.0, 0.0], [0.0, 10.681, 0.0], [0.0, 0.0, 23.0]], "adsorbate": ["O -1.29 0.04 1.43", "H -1.29 0.87 1.91"], "nearest_atoms_of_the_slab": ["Cu 0.00 0.00 0.00", "Cu -2.58 0.00 0.00", "Cu -1.29 1.79 -1.27", "Cu -1.29 -1.78 -1.29", "Cu -2.55 3.58 -0.12", "Cu -0.03 3.58 -0.12", "Cu 1.22 1.78 -1.24", "Cu -3.80 1.78 -1.24", "Cu 1.22 -1.76 -1.25", "Cu -3.80 -1.76 -1.25"]}}, "as_the_other_functionals_relaxed_it": {"rev-vdW-DF2": {"lattice_longer_by_percent": 1.3, "bond_from_its_O_to_Cu_ang": 1.95}, "vdW-DF2": {"lattice_longer_by_percent": 5.4, "bond_from_its_O_to_Cu_ang": 1.99}, "RPBE": {"lattice_longer_by_percent": 3.2, "bond_from_its_O_to_Cu_ang": 1.98}}, "orbital_levels_from_the_vacuum_eV": {"about": "An empty level within 1.2 eV of the vacuum is left out.", "r²SCAN+rVV10": {"free_adsorbate": {"highest_filled": -7.69, "lowest_empty": -5.34}}}, "runs_below": "They are those on the slab with its adsorbate, and any that ran out of memory. The references' had like inputs, and are left out with their warnings. The first steps were stopped after six on purpose, which the DFT code can call a failure.", "run_times": ["relaxations with a learned potential, and not DFT (74 atoms): 15 s on one shared H100.", "search for poses with the learned potential PET-MAD-S 1.6.0 and D3 (74 atoms): 290 s on 16 vCPUs (Intel Xeon).", "r²SCAN+rVV10 first steps from several poses in the DFT code, 3 runs (74 atoms): 339 to 707 s each on 8 vCPUs (AMD EPYC).", "r²SCAN+rVV10 relaxation, 3 runs (74 atoms): 180 to 385 s each on 8 vCPUs (AMD EPYC, Intel Xeon).", "r²SCAN+rVV10 forces at displaced structures, for vibrations, in the DFT code (74 atoms): 1,303 s on 8 vCPUs (AMD EPYC).", "r²SCAN+rVV10 single point (74 atoms): 1,171 s on 32 vCPUs (Intel Xeon).", "rev-vdW-DF2 relaxation (74 atoms): 78 s on 8 vCPUs (AMD EPYC).", "rev-vdW-DF2 single point (74 atoms): 70 s on 16 vCPUs (AMD EPYC).", "vdW-DF2 relaxation (74 atoms): 184 s on 8 vCPUs (AMD EPYC).", "vdW-DF2 single point (74 atoms): 123 s on 16 vCPUs (Intel Xeon).", "RPBE relaxation (74 atoms): 136 s on 8 vCPUs (Intel Xeon).", "RPBE single point (74 atoms): 103 s on 16 vCPUs (Intel Xeon)."]}